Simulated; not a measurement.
{"material": "amorphous SiO₂/largely crystalline HfO₂ with an oxide layer of 75% Sc and 25% Ge", "family": "dipole layers between amorphous silica and largely crystalline hafnia", "design": {"dopant": "Ge", "codopant": "Sc", "share": 75}, "added_cations_1e14_per_cm2": {"Ge": 1.81, "Sc": 5.44}, "method": "Learned potentials made this structure. NEP89 quenched the two films, and PET-MAD relaxed them, and then, with every mass set to 25 u, melted the middle of the stack at 5000 K, held it at 3200 K for 4.5 ps, cooled it to 1400 K in 9 ps and then to 100 K, and relaxed it. r²SCAN at 500 eV (PAW, Γ point, dipole correction) then relaxed it for up to 12 steps, towards 0.12 eV/Å. Atoms tagged 0 stayed where the potentials put them, and those tagged 2 moved as one body. The undoped stacks' and crystalline oxides' values were calculated beforehand in the DFT code, with the same PAW files. A threshold shift is the vacuum step of a blank, which is the same stack with a layer of HfO₂, less this stack's.", "check_against_measurements": "This method missed its check: for six elements, differences between mean shifts were 0.32 V off, where 0.25 was allowed and predicting no change gives 0.44. That supports a large change's direction, and not its size. The other quantities are unchecked. No measured shift was compared for Ge. Measured with Sc alone, in other stacks: −0.05 V for a whole film of its oxide, with fixed charge taken out (Adachi et al., ECS Transactions 11(4), 157, 2007).", "limits": "There is no silicon channel, gate metal or fixed charge, and the layer was put at the interface by hand. The potentials have no explicit long-range electrostatics. PET-MAD's energies favour large dipoles more than r²SCAN's do, so it probably exaggerates differences between layers. The slab's free faces can set its gap. The melt's height is fixed by an assumed volume for each oxide, which the added thickness mostly repeats.", "note": "This is one small glass. Its step scatters from glass to glass by 0.6 to 1.2 V, depending on the layer, so only the mean of many is a prediction. A state's shares are as the DFT code divides it among the atoms, and another division would give other shares.", "zero_of_the_shifts": "The blank only adds HfO₂ to HfO₂, which should shift nothing, yet its vacuum step lies 0.26 ± 0.05 V from that of the stack with no layer, for an unknown cause. So the zero of these shifts is unsure by about that much, and those from the blank were mostly more negative than the measured ones. This layer's mean shift is negative from the blank and positive from the stack with no layer, so the calculation doesn't show which way it moves a threshold.", "threshold_shift_of_all_cells_V": {"mean": -0.05, "standard_error": 0.074, "cells": 128, "mean_from_the_stack_with_no_layer": 0.215}, "r2SCAN": {"vacuum_step_hafnia_less_silica_eV": -0.409, "slab_gap_eV": 3.636, "highest_filled_state_shares": {"O": 0.95, "Si": 0.0, "Hf": 0.05, "Sc": 0.0, "Ge": 0.0}, "lowest_empty_state_shares": {"O": 0.4, "Si": 0.02, "Hf": 0.16, "Sc": 0.34, "Ge": 0.08}, "threshold_shift_V": -1.111, "largest_force_left_eV_per_angstrom": 0.07, "dopants": {"Ge": {"effective_coordination_number": 4.33, "oxygen_bond_angstrom": 1.786, "share_of_its_oxygens_on_Si": 0.33, "share_of_its_oxygens_on_Hf": 0.78}, "Sc": {"effective_coordination_number": 4.84, "oxygen_bond_angstrom": 2.065, "share_of_its_oxygens_on_Si": 0.48, "share_of_its_oxygens_on_Hf": 0.68}}, "Si_O_Si_bridges": 38, "oxygens_on_one_Si": 19, "O_O_bonds": 0}, "structure_from_the_learned_potentials": {"cell_angstrom": [10.5, 10.5, 29.0], "elements": "O Si O Si O O O Si O O Si Si O O Si Si O Si O Si O O O O O O Si O O Si Si O Si O O O O O O O O O Si O Si Si Si Si O O O O O O O O Si Si O O O O Si Si O O Si O O O O Si O O Hf O Hf O O O O O O O Hf Hf O Hf O O O O O O O O O O O Hf O Hf O O O Hf Hf O Hf O Hf O O O O Hf O O O O O Hf Hf Hf O Hf O Hf O O O O O Hf Hf O Hf Hf Hf O Hf O Hf O O O Sc Ge O O O Sc O O O O O O O Sc Sc Sc O Sc Ge", "tags": "100110101110011100010110001110011100100000011001011110001000101100111110121121111111111222122111222222212111222122212121222111112221211222211122111111111111111111111", "positions_angstrom": [[8.205, 0.066, 13.189], [8.084, 5.656, 6.694], [2.458, 1.23, 7.89], [9.99, 7.805, 14.83], [3.967, 6.531, 10.096], [4.621, 7.228, 5.599], [2.288, 3.023, 10.02], [8.967, 0.831, 7.278], [5.954, 8.004, 10.556], [7.349, 10.108, 10.665], [1.573, 2.063, 11.135], [7.81, 8.662, 6.896], [7.625, 8.585, 8.529], [8.089, 1.934, 11.298], [4.452, 7.697, 11.156], [6.576, 9.149, 9.631], [8.011, 5.58, 8.322], [2.859, 3.557, 5.861], [8.404, 7.239, 6.367], [10.293, 6.888, 11.934], [5.014, 1.647, 7.337], [1.459, 0.696, 10.296], [2.377, 1.768, 12.504], [6.356, 9.006, 6.264], [0.539, 3.223, 8.059], [4.599, 8.04, 8.062], [6.282, 2.275, 11.321], [9.084, 4.252, 10.204], [8.68, 1.385, 15.807], [5.016, 5.669, 6.013], [3.93, 6.607, 8.489], [6.122, 6.132, 14.348], [1.212, 7.384, 9.37], [4.357, 6.957, 12.564], [9.648, 1.973, 6.33], [4.716, 5.544, 7.591], [0.038, 6.262, 15.144], [10.43, 6.488, 9.046], [6.643, 5.344, 5.929], [5.637, 10.237, 8.852], [2.336, 6.854, 8.246], [2.965, 3.714, 7.472], [6.07, 1.26, 8.484], [6.188, 3.731, 11.918], [4.223, 10.298, 15.376], [10.417, 3.417, 6.54], [4.815, 8.59, 6.533], [9.995, 1.286, 16.747], [9.85, 0.458, 8.573], [4.305, 9.273, 14.069], [9.846, 10.162, 11.072], [3.734, 9.156, 11.273], [1.121, 7.282, 11.039], [3.967, 4.629, 5.266], [7.546, 1.38, 7.836], [0.984, 8.976, 9.138], [8.441, 0.197, 11.64], [3.644, 0.997, 6.748], [3.87, 9.921, 6.318], [9.304, 4.615, 6.309], [5.576, 1.137, 12.204], [1.226, 3.705, 5.557], [9.061, 5.786, 9.584], [9.166, 3.276, 11.467], [8.76, 9.914, 6.49], [3.258, 1.998, 5.501], [0.264, 10.286, 9.719], [5.73, 10.422, 15.999], [5.927, 2.231, 9.758], [8.94, 6.695, 10.972], [3.246, 7.885, 18.245], [2.073, 2.758, 8.425], [2.74, 6.568, 15.291], [3.379, 9.037, 21.912], [10.278, 3.505, 19.335], [8.761, 7.689, 20.013], [1.627, 7.923, 22.198], [1.617, 8.031, 20.194], [7.258, 10.124, 18.656], [2.99, 3.77, 15.513], [0.962, 1.153, 16.044], [8.321, 4.891, 15.075], [5.108, 2.434, 20.121], [3.814, 2.406, 17.622], [3.334, 1.717, 19.374], [3.633, 6.182, 19.474], [9.169, 5.126, 19.834], [10.378, 0.01, 23.3], [8.626, 4.107, 23.726], [5.125, 4.107, 23.734], [0.518, 8.882, 15.405], [8.629, 1.301, 23.675], [1.629, 9.361, 23.724], [7.765, 5.141, 17.622], [5.449, 5.364, 19.439], [0.434, 5.046, 17.878], [10.376, 9.037, 21.911], [8.626, 9.359, 23.726], [5.127, 6.55, 23.677], [3.378, 5.257, 23.302], [10.374, 1.26, 21.716], [3.379, 0.006, 23.303], [1.624, 6.551, 23.669], [8.575, 2.446, 20.016], [1.623, 1.303, 23.673], [1.602, 5.227, 16.206], [0.243, 6.548, 19.519], [5.757, 4.442, 16.299], [6.877, 0.008, 23.303], [3.38, 3.787, 21.912], [8.625, 2.672, 22.2], [4.708, 0.037, 19.178], [6.873, 3.788, 21.913], [3.379, 1.26, 21.72], [5.128, 9.358, 23.73], [7.104, 6.502, 16.158], [6.872, 6.511, 21.721], [3.69, 1.101, 14.577], [6.875, 9.039, 21.91], [1.562, 2.654, 19.938], [10.377, 6.509, 21.716], [8.626, 7.922, 22.2], [6.876, 5.256, 23.304], [3.256, 9.167, 19.752], [1.806, 5.428, 19.944], [1.317, 9.46, 17.162], [9.706, 2.693, 17.546], [4.388, 7.238, 14.513], [1.63, 4.109, 23.726], [3.378, 6.51, 21.719], [5.13, 1.301, 23.679], [3.257, 5.155, 17.64], [8.628, 6.548, 23.67], [7.664, 3.324, 16.588], [7.31, 6.046, 19.484], [10.378, 3.785, 21.911], [5.127, 7.92, 22.202], [1.629, 2.671, 22.199], [10.378, 5.257, 23.3], [0.554, 3.788, 14.874], [6.799, 1.382, 19.56], [2.108, 0.076, 18.842], [5.126, 2.67, 22.203], [6.876, 1.262, 21.719], [3.215, 9.74, 16.464], [6.738, 2.645, 14.779], [3.875, 0.167, 12.509], [4.213, 3.899, 16.847], [0.137, 5.447, 12.616], [4.904, 7.919, 20.09], [8.727, 3.842, 12.923], [7.155, 0.749, 14.714], [9.909, 7.869, 13.181], [0.102, 2.582, 11.575], [0.165, 7.955, 17.992], [6.704, 2.3, 17.845], [9.996, 10.451, 17.674], [8.523, 7.848, 15.57], [7.133, 7.566, 18.041], [6.731, 4.328, 13.709], [8.77, 8.842, 18.382], [2.025, 2.231, 14.654], [5.452, 7.714, 16.222], [5.617, 9.079, 17.819], [9.859, 4.824, 14.1]]}, "structure_after_r2SCAN": {"cell_angstrom": [10.5, 10.5, 29.0], "elements": "O Si O Si O O O Si O O Si Si O O Si Si O Si O Si O O O O O O Si O O Si Si O Si O O O O O O O O O Si O Si Si Si Si O O O O O O O O Si Si O O O O Si Si O O Si O O O O Si O O Hf O Hf O O O O O O O Hf Hf O Hf O O O O O O O O O O O Hf O Hf O O O Hf Hf O Hf O Hf O O O O Hf O O O O O Hf Hf Hf O Hf O Hf O O O O O Hf Hf O Hf Hf Hf O Hf O Hf O O O Sc Ge O O O Sc O O O O O O O Sc Sc Sc O Sc Ge", "tags": "100110101110011100010110001110011100100000011001011110001000101100111110121121111111111222122111222222212111222122212121222111112221211222211122111111111111111111111", "positions_angstrom": [[8.315, -0.018, 13.14], [8.084, 5.656, 6.694], [2.458, 1.23, 7.89], [10.449, 7.734, 14.818], [4.02, 6.481, 10.084], [4.621, 7.228, 5.599], [2.371, 3.009, 10.0], [8.967, 0.831, 7.278], [6.027, 7.966, 10.518], [7.41, 10.11, 10.622], [1.717, 2.006, 11.113], [7.81, 8.662, 6.896], [7.625, 8.585, 8.529], [8.209, 1.907, 11.257], [4.558, 7.606, 11.159], [6.594, 9.156, 9.628], [8.011, 5.58, 8.322], [2.859, 3.557, 5.861], [8.404, 7.239, 6.367], [10.415, 6.842, 11.911], [5.014, 1.647, 7.337], [1.54, 0.666, 10.248], [2.576, 1.691, 12.443], [6.356, 9.006, 6.264], [0.539, 3.223, 8.059], [4.599, 8.04, 8.062], [6.415, 2.31, 11.269], [9.155, 4.209, 10.171], [9.329, 1.349, 15.678], [5.016, 5.669, 6.013], [3.93, 6.607, 8.489], [6.609, 6.112, 14.263], [1.216, 7.391, 9.35], [4.618, 6.837, 12.547], [9.648, 1.973, 6.33], [4.716, 5.544, 7.591], [0.534, 6.192, 15.032], [10.43, 6.488, 9.046], [6.643, 5.344, 5.929], [5.637, 10.237, 8.852], [2.336, 6.854, 8.246], [2.965, 3.714, 7.472], [6.07, 1.26, 8.484], [6.428, 3.728, 11.954], [4.727, 10.224, 15.269], [10.417, 3.417, 6.54], [4.815, 8.59, 6.533], [10.586, 1.217, 16.679], [9.85, 0.458, 8.573], [4.928, 9.249, 13.935], [9.916, 10.153, 11.054], [3.814, 9.042, 11.31], [1.201, 7.288, 10.998], [3.967, 4.629, 5.266], [7.546, 1.38, 7.836], [0.984, 8.976, 9.138], [8.505, 0.181, 11.6], [3.644, 0.997, 6.748], [3.87, 9.921, 6.318], [9.304, 4.615, 6.309], [5.687, 1.139, 12.051], [1.226, 3.705, 5.557], [9.084, 5.757, 9.595], [9.314, 3.226, 11.429], [8.76, 9.914, 6.49], [3.258, 1.998, 5.501], [0.303, 10.299, 9.699], [6.164, 10.383, 16.001], [6.012, 2.303, 9.71], [9.018, 6.632, 11.015], [4.1, 7.802, 18.142], [2.073, 2.758, 8.425], [3.264, 6.551, 15.258], [4.096, 8.836, 21.782], [10.979, 3.384, 19.283], [9.438, 7.52, 19.845], [2.344, 7.722, 22.068], [2.385, 7.78, 20.038], [7.904, 9.946, 18.501], [3.508, 3.7, 15.391], [1.557, 1.078, 15.992], [8.785, 4.851, 15.036], [5.82, 2.257, 19.99], [4.452, 2.314, 17.483], [4.035, 1.575, 19.236], [4.248, 6.05, 19.378], [9.811, 4.963, 19.742], [11.095, -0.191, 23.171], [9.343, 3.906, 23.597], [5.842, 3.906, 23.604], [0.994, 8.845, 15.265], [9.346, 1.1, 23.546], [2.346, 9.16, 23.594], [8.31, 4.994, 17.566], [6.042, 5.213, 19.356], [1.021, 4.978, 17.747], [11.094, 8.836, 21.781], [9.343, 9.158, 23.597], [5.844, 6.349, 23.547], [4.096, 5.056, 23.173], [11.091, 1.059, 21.586], [4.096, -0.195, 23.173], [2.341, 6.35, 23.54], [9.288, 2.261, 19.898], [2.34, 1.102, 23.543], [2.135, 5.173, 16.078], [0.874, 6.408, 19.391], [6.308, 4.375, 16.149], [7.594, -0.193, 23.173], [4.097, 3.586, 21.782], [9.342, 2.471, 22.071], [5.366, -0.095, 19.054], [7.59, 3.587, 21.783], [4.096, 1.059, 21.591], [5.845, 9.157, 23.6], [7.598, 6.374, 16.122], [7.589, 6.31, 21.591], [4.091, 1.002, 14.49], [7.592, 8.838, 21.781], [2.27, 2.474, 19.822], [11.094, 6.308, 21.586], [9.343, 7.722, 22.07], [7.593, 5.055, 23.175], [3.936, 9.043, 19.652], [2.401, 5.216, 19.815], [1.865, 9.409, 17.038], [10.338, 2.623, 17.473], [4.899, 7.23, 14.456], [2.347, 3.908, 23.596], [4.095, 6.31, 21.589], [5.848, 1.1, 23.549], [3.832, 5.074, 17.52], [9.345, 6.347, 23.541], [8.295, 3.222, 16.522], [7.927, 5.881, 19.422], [11.095, 3.584, 21.782], [5.844, 7.719, 22.072], [2.346, 2.47, 22.069], [11.095, 5.056, 23.17], [1.021, 3.725, 14.734], [7.504, 1.197, 19.436], [2.779, -0.081, 18.695], [5.843, 2.469, 22.073], [7.593, 1.061, 21.589], [3.675, 9.521, 16.212], [7.258, 2.513, 14.784], [4.11, 0.086, 12.478], [4.757, 3.821, 16.707], [0.38, 5.4, 12.5], [5.621, 7.792, 19.999], [9.01, 3.784, 12.909], [7.667, 0.636, 14.846], [10.095, 7.781, 13.202], [0.245, 2.525, 11.518], [0.843, 7.855, 17.87], [7.367, 2.129, 17.729], [10.543, 10.359, 17.567], [9.083, 7.792, 15.741], [7.671, 7.376, 17.999], [7.069, 4.228, 13.758], [9.364, 8.634, 18.14], [2.474, 2.186, 14.551], [6.038, 7.676, 16.129], [6.194, 8.865, 17.789], [10.275, 4.752, 14.026]]}, "run_times": ["melt and quench of 2 cells with the learned potential PET-MAD, 64 runs (165 atoms): 1,991 to 5,880 s each on 4 vCPUs (AMD EPYC, Intel Xeon).", "r²SCAN relaxation, 128 runs (165 atoms): 129 to 1,307 s each on 16 vCPUs (AMD EPYC, Intel Xeon).", "HSE06 single point, 4 runs (165 atoms): 437 to 1,139 s each on 16 vCPUs (AMD EPYC, Intel Xeon)."]}